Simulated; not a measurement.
{"formula": "Ti6CrGa5", "space_group": "Immm", "property": "relaxed structure and formation energy", "method": {"name": "r²SCAN", "program": "dft", "known_error": "On magnetic metals in our tests, it missed measured formation enthalpies by 0.08 eV per atom and volumes by 2% on average. Its competing phases and elements may have used any of our builds. Put on one zero, their energies agreed within 0.13 meV per atom in nine of ten, but about one magnetic run in fifty ended in another state."}, "notes": ["A learned potential took the relaxation's first steps, and DFT finished it. No distortion of lower symmetry was looked for, except any that an order of spins or orbitals brings, so the crystal may be unstable against one.", "The hull is built from a list of measured and predicted phases of these elements, in the same method. Most of those were relaxed by a learned potential and then loosely by DFT, which in a few left the potential's cell as it was.", "In our tests the cohesive energies of 22 transition metals missed by 0.4 eV per atom on average, and a compound carries its elements' errors in proportion.", "The states at the Fermi level are averaged over about 0.1 eV.", "A label such as Ti1 counts that element's sites, in the structure's order.", "Our list of phases has no other structure of this formula, so none was compared.", "r²SCAN puts the magnetic metals Cr, Fe and Co too low in energy beside many of their compounds, so one that has been made can seem unstable, most of all where that element is among its competing phases. In our tests, the formation energies of CoSb, Co₂P, Zr₂Co, HfCo₂, FeGe, FeSi and Cr₃Si lay about 0.1 to 0.2 eV per atom above measured ones, but those of Pt's alloys with Cr or Fe (CrPt₃, FePt, FePt₃ and Fe₃Pt) lay about as far below.", "r²SCAN can give a metal moments that are too large, or that the real one lacks, and can choose the wrong order."], "caution": "Some of these results are doubtful; see the notes after them.", "structure": {"cell": {"a": 3.961, "b": 7.871, "c": 12.009}, "sites": [["Ti", "4g", 0, 0.2453, 0], ["Ti", "8l", 0, 0.253, 0.334], ["Cr", "2b", 0, 0.5, 0.5], ["Ga", "2c", 0.5, 0.5, 0], ["Ga", "4i", 0, 0, 0.1618], ["Ga", "4j", 0.5, 0, 0.3349]], "relaxed_in": "r²SCAN", "before_relaxation": {"source": "a calculated one from the Alexandria database", "space_group": "Immm", "cell": {"a": 3.986, "b": 7.637, "c": 12.172}, "sites": [["Ti", "4g", 0, 0.2261, 0], ["Ti", "8l", 0, 0.2602, 0.3345], ["Cr", "2b", 0, 0.5, 0.5], ["Ga", "2c", 0.5, 0.5, 0], ["Ga", "4i", 0, 0, 0.1678], ["Ga", "4j", 0.5, 0, 0.3403]]}}, "values": {"formation_energy_eV_per_atom": -0.426, "energy_above_hull_meV_per_atom": 51, "cohesive_energy_eV_per_atom": 4.24, "band_gap_eV": 0.0, "states_at_fermi_level_per_eV_per_atom": 0.53, "unenhanced_sommerfeld_coefficient_mJ_per_K2_per_mol_of_atoms": 1.25, "density_g_per_cm3": 6.1, "volume_Å3_per_atom": 15.6, "magnetic_order": "ferrimagnetic", "kind_of_order_is_decided_in_this_method": false, "net_moment_μB_per_formula_unit": 1.64, "dimensions_of_bonding": 3, "is_polar": false, "nearest_neighbours_Å": {"Ti–Ga": 2.74, "Ti–Cr": 2.77, "Ga–Ga": 2.8}, "neighbours": {"Ti1": "6 Ga (2 at 2.74 and 4 at 2.82 Å), 2 Cr at 2.77 Å and 4 Ti at 2.81 Å [cuboctahedron]", "Ti2": "7 Ga at 2.78 to 2.87 Å, 1 Cr at 2.78 Å and 4 Ti (2 at 2.81 and 2 at 2.83 Å) [cuboctahedron]", "Cr": "8 Ti (4 at 2.77 and 4 at 2.78 Å) and 4 Ga at 2.77 Å [cuboctahedron]", "Ga1": "4 Ga at 2.80 Å and 8 Ti at 2.82 Å [cuboctahedron]", "Ga2": "8 Ti (2 at 2.74, 4 at 2.78 and 2 at 2.87 Å), 2 Cr at 2.77 Å and 2 Ga at 2.87 Å [cuboctahedron]", "Ga3": "4 Ga (2 at 2.80 and 2 at 2.87 Å) and 8 Ti (6 at 2.81 and 2 at 2.82 Å) [cuboctahedron]"}, "shortest_distances_of_other_pairs_Å": {"Cr–Cr": 3.96}, "lowest_mixture_of_other_formulas": [{"formula": "TiGa", "space_group": "P4/mmm", "share_of_atoms": 0.583, "formation_energy_eV_per_atom": -0.527, "structure_is_from": "the Materials Project"}, {"formula": "Ti5Ga3", "space_group": "I4/mcm", "share_of_atoms": 0.333, "formation_energy_eV_per_atom": -0.507, "structure_is_from": "the Materials Project"}, {"formula": "Cr", "share_of_atoms": 0.083}], "energy_above_that_mixture_meV_per_atom": 51}, "notes_on_the_results": {"notes": ["The formation energy is relative to ω-Ti (lower in r²SCAN than its usual form), antiferromagnetic bcc Cr and α-Ga.", "The magnetic order is undecided, since the lowest states are too close to rank with confidence."]}, "run_times": {"relaxation_and_ground_state": ["The learned potential PET-OMat, first guess at the structure, which DFT may not use (12 atoms): 12 s on 4 vCPUs (AMD EPYC).", "r²SCAN single point (12 atoms, 48 k-points, spin-polarised): 44 s on 4 vCPUs (AMD EPYC).", "r²SCAN single point (12 atoms, 288 k-points, spin-polarised, light settings): 1.8 min on 16 vCPUs (AMD EPYC).", "r²SCAN relaxation, 2 runs (spin-polarised): 30 s (12 atoms, 225 k-points, 7 steps) and 45 s (24 atoms, 5×5×5 k-mesh, 6 steps) on 16 vCPUs (AMD EPYC).", "r²SCAN single point (12 atoms, 288 k-points, light settings): 15 s on 4 vCPUs (AMD EPYC).", "r²SCAN single point, 9 runs (spin-polarised): from 8 s (12 atoms, 288 k-points, light settings) to 1.7 min (48 atoms, 96 k-points, light settings) on 16 vCPUs (AMD EPYC), summing to 5.1 min.", "r²SCAN single point with band energies (12 atoms, 640 k-points, bands at 193 k-points, spin-polarised): 35 s on 16 vCPUs (AMD EPYC).", "Together these used 2.4 vCPU-hours."]}}